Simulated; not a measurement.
{"formula": "Tb2Fe17N3", "space_group": "R-3m", "property": "magnetic ground state among collinear orders", "method": {"name": "r²SCAN", "program": "our DFT code", "known_error": "On metals of V to Ni other than oxides and halides in our tests, it told rightly whether a magnet has a net moment or is an antiferromagnet in 82 of 96, made strong magnets' net moments 14% too large on average, and gave moments to 13 of 22 that have no magnetic order. Its competing phases and elements may have used any of our builds. Put on one zero, their energies agreed within 0.13 meV per atom in nine of ten, but about one magnetic run in fifty ended in another state."}, "notes": ["The moments are spins alone, and a site's is that within a sphere whose radius is about 0.4 of its atom's shortest bond.", "A label such as Fe1 counts that element's sites, in the structure's order.", "The polarisation is averaged over about 0.1 eV.", "Moments that are too large can reverse the polarisation's sign, as they do in iron.", "Tb is calculated as trivalent, with its 4f electrons held in the core, so their moment and levels are left out. Its PAW file is pslibrary's, regenerated with an added f projector that was set by agreement with VASP.", "In our tests r²SCAN made most magnetic metals' net moments too large, a few by over half. A weak moment can be several times too large, and even a large one may not be real.", "r²SCAN puts the magnetic metals Cr, Fe and Co too low in energy beside many of their compounds, so this crystal's energy above the hull may be too high."], "caution": "Some of these results are doubtful; see the notes after them.", "structure": {"cell": {"a": 8.689, "c": 12.59}, "sites": [["Tb", "6c", 0, 0, 0.3409], ["Fe", "6c", 0, 0, 0.0959], ["Fe", "9d", 0.5, 0, 0.5], ["Fe", "18f", 0.2828, 0, 0], ["Fe", "18h", 0.1626, 0.8374, 0.18], ["N", "9e", 0.5, 0, 0]], "relaxed_in": "r²SCAN", "starting_structure": "a calculated one from the Materials Project"}, "values": {"magnetic_order_without_4f_moments": "ferromagnetic", "kind_of_order_is_decided_in_this_method": true, "net_moment_without_4f_moments_μB_per_formula_unit": 44.35, "magnetisation_without_4f_moments_T": 1.88, "site_moments_without_4f_moments_μB": {"Tb": -0.12, "Fe1": 3.01, "Fe2": 2.85, "Fe3": 2.53, "Fe4": 2.62, "N": 0.04}, "spin_polarisation_at_fermi_level_percent_without_4f_moments": 11, "list_of_orders": [{"order": "parallel spins", "energy_meV_per_magnetic_atom": 0}, {"order": "spins opposed in none of the Fe1–Fe1 pairs at 2.41 Å, none of the Fe2–Fe3 pairs at 2.46 Å, none of the Fe2–Fe4 pairs at 2.48 Å, all of the Fe1–Fe2 pairs at 2.66 Å, none of the Fe3–Fe3 pairs at 3.77 Å and none of the Fe4–Fe4 pairs at 3.86 Å", "energy_meV_per_magnetic_atom": 163}, {"order": "spins opposed in all of the Fe1–Fe1 pairs at 2.41 Å, half of the Fe2–Fe3 pairs at 2.46 Å, none of the Fe2–Fe4 pairs at 2.48 Å, none of the Fe1–Fe2 pairs at 2.66 Å, all of the Fe3–Fe3 pairs at 3.77 Å and all of the Fe4–Fe4 pairs at 3.86 Å", "energy_meV_per_magnetic_atom": 209}]}, "ground_state": {"method": "r²SCAN", "program": "our DFT code", "energy_above_hull_meV_per_atom": 111}, "notes_on_the_results": {"notes": ["By their coarse meshes of k-points, the list's energies can be several meV off.", "The pairs that N bridges at over 140° are Fe–N–Fe at 3.77 Å (180°) and 3.86 Å (180°).", "This is the lowest state found from 16 collinear starts. The list's distances and energies, per Fe, are from rougher runs with fewer k-points, on the structure relaxed from parallel spins. With the two compared states relaxed and with the full k-points, the best other state lies 157 meV per Fe higher. The list leaves out further states, from +250 up."]}}